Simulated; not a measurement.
{"formula": "VCrRuGe", "space_group": "F-43m", "property": "magnetic ground state among collinear orders", "method": {"name": "r²SCAN", "program": "dft", "known_error": "On metals of V to Ni other than oxides and halides in our tests, it told rightly whether a magnet has a net moment or is an antiferromagnet in 82 of 96, made strong magnets' net moments 14% too large on average, and gave moments to 13 of 22 that have no magnetic order. Its competing phases and elements may have used any of our builds. Put on one zero, their energies agreed within 0.13 meV per atom in nine of ten, but about one magnetic run in fifty ended in another state."}, "notes": ["The moments are spins alone, and a site's is that within a sphere whose radius is about 0.4 of its atom's shortest bond.", "Moments that are too large can reverse the polarisation's sign, as they do in iron.", "r²SCAN puts the magnetic metals Cr, Fe and Co too low in energy beside many of their compounds, so one that has been made can seem unstable, most of all where that element is among its competing phases.", "In our tests r²SCAN made most magnetic metals' net moments too large, a few by over half. A weak moment can be several times too large, and even a large one may not be real."], "caution": "Some of these results are doubtful; see the notes after them.", "values": {"magnetic_order": "ferrimagnetic", "kind_of_order_is_decided_in_this_method": true, "net_moment_μB_per_formula_unit": 1.0, "magnetisation_T": 0.22, "site_moments_μB": {"V": -0.98, "Cr": 1.83, "Ru": 0.15}, "spin_polarisation_at_fermi_level_percent": -98, "list_of_orders": [{"order": "the ground state's order (spins opposed in all of the Cr–V pairs at 2.57 Å and none of the Cr–Cr pairs at 4.20 Å)", "energy_meV_per_magnetic_atom": 0}, {"order": "spins opposed in 3/4 of the Cr–V pairs at 2.57 Å and half of the Cr–Cr pairs at 4.20 Å (0.4 μB on V)", "energy_meV_per_magnetic_atom": 92}, {"order": "spins opposed in 2/3 of the Cr–Cr pairs at 4.20 Å (no moment on V and 1.3 μB on Cr)", "energy_meV_per_magnetic_atom": 95}]}, "structure": {"cell": {"a": 5.942}, "sites": [["V", "4a", 0, 0, 0], ["Cr", "4c", 0.25, 0.25, 0.25], ["Ru", "4d", 0.75, 0.75, 0.75], ["Ge", "4b", 0.5, 0.5, 0.5]], "relaxed_in": "r²SCAN", "starting_structure": "a calculated one from the Open Quantum Materials Database"}, "ground_state": {"method": "r²SCAN", "program": "dft", "energy_above_hull_meV_per_atom": 59}, "notes_on_the_results": {"notes": ["By their coarse meshes of k-points, the list's energies can be several meV off.", "The polarisation is averaged over about 0.1 eV, and is negative since it favours the minority spin.", "Spins are opposed in all of the Cr–V pairs at 2.57 Å.", "This is the lowest state found from 13 collinear starts. The list's distances and energies, per V or Cr atom, are from rougher runs with fewer k-points, on the structure relaxed from parallel spins. Some spins of a parallel start turned over by themselves, so there is no relaxed parallel state to compare with. The list leaves out the state without moments, which lies at +123.", "The majority spin has a gap of 0.25 eV, with the Fermi level within 0.05 eV of its lower edge."]}}